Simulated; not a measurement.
{"formula": "MgAg6Zn8", "space_group": "R-3", "property": "relaxed structure and formation energy", "method": {"name": "r²SCAN", "program": "dft", "known_error": "On alloys and other crystals with few anions or none in our tests, it missed measured formation enthalpies by 0.05 eV per atom and volumes by 1.5% on average. Its competing phases and elements may have used any of our builds. Put on one zero, their energies agreed within 0.13 meV per atom in nine of ten, but about one magnetic run in fifty ended in another state."}, "notes": ["A learned potential took the relaxation's first steps, and DFT finished it. No distortion of lower symmetry was looked for, except any that an order of spins or orbitals brings, so the crystal may be unstable against one.", "The hull is built from a list of measured and predicted phases of these elements, in the same method. Most of those were relaxed by a learned potential and then loosely by DFT, which in a few left the potential's cell as it was.", "In our tests the cohesive energies of 22 transition metals missed by 0.4 eV per atom on average, and a compound carries its elements' errors in proportion.", "The states at the Fermi level are averaged over about 0.1 eV.", "A label such as Zn1 counts that element's sites, in the structure's order.", "The formation energy is relative to hcp Mg, fcc Ag and hcp Zn.", "Our list of phases has no other structure of this formula, so none was compared."], "structure": {"cell": {"a": 7.329, "c": 16.048}, "sites": [["Mg", "3a", 0, 0, 0], ["Ag", "18f", 0.0249, 0.25, 0.6308], ["Zn", "6c", 0, 0, 0.2334], ["Zn", "18f", 0.0004, 0.3163, 0.1354]], "relaxed_in": "r²SCAN", "before_relaxation": {"source": "a calculated one from the Alexandria database", "space_group": "R-3", "cell": {"a": 7.493, "c": 16.017}, "sites": [["Mg", "3a", 0, 0, 0], ["Ag", "18f", 0.028, 0.2487, 0.6334], ["Zn", "6c", 0, 0, 0.2287], ["Zn", "18f", 0.001, 0.3165, 0.1364]]}}, "values": {"formation_energy_eV_per_atom": 0.016, "energy_above_hull_meV_per_atom": 92, "cohesive_energy_eV_per_atom": 2.03, "band_gap_eV": 0.0, "states_at_fermi_level_per_eV_per_atom": 0.3, "unenhanced_sommerfeld_coefficient_mJ_per_K2_per_mol_of_atoms": 0.71, "density_g_per_cm3": 7.97, "volume_Å3_per_atom": 16.59, "magnetic_order": "none", "dimensions_of_bonding": 3, "is_polar": false, "nearest_neighbours_Å": {"Zn–Zn": 2.54, "Ag–Zn": 2.56, "Mg–Ag": 2.8}, "neighbours": {"Mg": "6 Ag at 2.80 Å and 6 Zn at 3.18 Å", "Ag": "6 Zn at 2.56 to 3.15 Å, 5 Ag (1 at 2.70, 2 at 2.98 and 2 at 3.03 Å) and 1 Mg at 2.80 Å", "Zn1": "6 Zn (3 at 2.57 and 3 at 2.80 Å) and 6 Ag (3 at 2.79 and 3 at 3.15 Å)", "Zn2": "5 Zn at 2.54 to 2.80 Å, 4 Ag at 2.56 to 2.93 Å and 1 Mg at 3.18 Å"}, "lowest_mixture_of_other_formulas": [{"formula": "Ag6Zn7", "space_group": "R-3m", "share_of_atoms": 0.78, "formation_energy_eV_per_atom": -0.052, "structure_is_from": "Alexandria"}, {"formula": "Mg2AgZn3", "space_group": "R-3m", "share_of_atoms": 0.2, "formation_energy_eV_per_atom": -0.176, "structure_is_from": "Alexandria"}, {"formula": "AgZn2", "space_group": "Fd-3m", "share_of_atoms": 0.02, "formation_energy_eV_per_atom": -0.048, "structure_is_by_analogy": true}], "energy_above_that_mixture_meV_per_atom": 92}, "notes_on_the_results": {"notes": ["No lower state came from starting with parallel spins."]}, "run_times": {"relaxation_and_ground_state": ["The learned potential PET-MAD, first guess at the structure, which DFT may not use (15 atoms): 10 s on 4 vCPUs (AMD EPYC).", "r²SCAN single point, 2 runs (15 atoms): 17 s (5×5×5 k-mesh, light settings) and 27 s (50 k-points, spin-polarised) on 4 vCPUs (Intel Xeon).", "r²SCAN single point, 3 runs (15 atoms): from 6 s (5×5×5 k-mesh, spin-polarised, light settings) to 26 s (448 k-points) on 16 vCPUs, summing to 41 s.", "r²SCAN relaxation, 2 runs (15 atoms): 10 s (162 k-points, 6 steps) and 30 s (448 k-points, 4 steps) on 16 vCPUs.", "r²SCAN single point with band energies (15 atoms, 162 k-points, bands at 172 k-points): 26 s on 16 vCPUs (Intel Xeon).", "Together these used 32 vCPU-minutes."]}}